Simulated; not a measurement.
{"step": "C2H6* → C2H5* + H*", "face": "Ir(100)", "about": "Part of a network of reactions for the thermal atomic layer deposition of Ir on itself. The slab was cut from the crystal at rev-vdW-DF2's lattice (a = 3.859 Å), and is 7.7 Å thick, with its lowest 60% of atoms held. In rev-vdW-DF2 its surface energy is 22% above that of the lowest face that was tried, (111). In rev-vdW-DF2's tests of this slab with Cl, CO and an adatom, a finer k-mesh than the energies' moved an energy of adsorption by up to 0.009 eV (0.5%), a wider cell (where the site was the same) by 0.02 eV (0.9%), and more held layers by 0.06 eV (3.3%), where the percentages are of those energies' mean size. This face is as it was cut. A real clean Ir(100) takes on a denser, nearly hexagonal top layer, which many adsorbates undo, and which wasn't calculated.", "method": "Plane-wave PAW DFT in our DFT code. rev-vdW-DF2 made the structures and vibrations, from starts that learned potentials proposed, and r²SCAN+rVV10, optB88-vdW and RPBE are single points on those structures. optB88-vdW is close kin to rev-vdW-DF2, so their agreement shows little, and RPBE has no dispersion, so it binds large fragments too weakly. A star marks what is adsorbed. Each fragment is alone in its cell on a clean face, where a film that grows is crowded and rough. Energies are electronic, with no zero-point energy unless they say so. The slab is Ir80, with its lowest 48 atoms held, in a cell of 1.19 nm² by 25 Å, with a dipole correction. Its k-mesh is 2×2 shifted for structures and 3×3 shifted for energies, which are extrapolated from a Gaussian smearing of 0.2 eV. Each energy had a search for lower electronic states. rev-vdW-DF2's also tested for a magnet, and the other methods have spin only where it found one. Wavenumbers are with the slab held still, so by the reduced mass the stretch of a bond to one of its atoms is too low, by up to about half where that atom is much the lighter. Reactants and products are each at their lowest found, and apart, from runs that aren't among those timed here. Free molecules and solids were relaxed in rev-vdW-DF2 too, in cells and meshes of their own, and each method has one cutoff for them and the slab. Atoms count as bonded within 1.22 times the sum of their covalent radii plus 0.1 Å, and hollows of different stacking aren't told apart.", "search": "The learned potential PET-MAD began 18 scans and 40 guesses with the bonds half made, and refined the lowest, which it also tried at 24 other places. Another learned potential climbed from 32 copies of the lowest tops. DFT tried 2 of the lowest paths, and a lower one may exist. Moves between sites and conformers are taken to be faster than the step. One calculator jumped between all these structures, which is the likely cause of any warning on its trajectory's energy.", "known_errors": ["Against 15 barriers of small molecules on Ru, Rh, Ir and NiAl, derived from measurements (three are those of functionals that match molecular beams, one of them RPBE), the mean absolute error was 0.41 eV (46% of the mean size) in rev-vdW-DF2, 0.50 (55%) in r²SCAN+rVV10, 0.35 (39%) in optB88-vdW and 0.16 (18%) in RPBE. On average rev-vdW-DF2 put the 7 from the gas 0.56 eV (77%) too low, the 5 splittings on the surface 0.29 eV (31%) too low and the 3 recombinations 0.28 eV (22%) too high. In rev-vdW-DF2, 29 differences between them of over 0.2 eV (0.87 on average) were 58% off, and 86% had the right sign. So rev-vdW-DF2 missed our pass mark (0.2 eV and 25%, with differences under 50% off and 85% right in sign). RPBE met it. Trends between faces are barely tested. No measured case had a halogen, a precursor or a large ligand, or was on Mo or a silicide.", "A random 162 steps were searched again on PET-MAD alone, about three times as hard and from another seed. In rev-vdW-DF2 its top was over 0.1 eV lower (about 14% of a typical barrier) in 24, and that much higher in 11. Only 10 of the lower ones were converged saddles that lead to the products, and those were at most 0.5 eV lower.", "As a test of the program alone, VASP made r²SCAN+rVV10 single points on the same structures for 1099 steps of smaller fragments without spin. Its barriers differed from our DFT code's by a mean 0.004 eV (0.6% of their mean size), and by at most 0.03."], "outcome": "The top is a saddle that was converged on DFT's forces, with a negative curvature along its mode. DFT relaxations from its two sides gave the structures before and after it. Those could stop at 0.05 eV/Å, so either may be a shelf and no true minimum.", "top_above_the_reactants_eV": {"rev-vdW-DF2": 0.3, "r²SCAN+rVV10": 0.23, "optB88-vdW": 0.4, "RPBE": 0.53, "range": "0.30 eV, 82% of their mean size (0.17 eV without RPBE)"}, "top_above_the_free_molecule_eV": {"rev-vdW-DF2": 0.0, "r²SCAN+rVV10": -0.17, "optB88-vdW": 0.05, "RPBE": 0.74, "range": "0.91 eV, 379% of their mean size (0.22 eV without RPBE)", "signs": "differ"}, "reaction_energy_eV": {"rev-vdW-DF2": -0.43, "r²SCAN+rVV10": -0.59, "optB88-vdW": -0.35, "RPBE": -0.13, "range": "0.46 eV, 123% of their mean size (0.24 eV without RPBE)", "signs": "agree"}, "rates": {"about": "By transition-state theory, at kT/h over the highest in free energy of the top and the two sides, with no tunnelling, diffusion or count of equivalent paths. Where two fragments meet, a constant is per site, and is to be multiplied by both coverages. The adsorbate's atoms vibrate harmonically on a rigid slab, with imaginary modes and those under 50 cm⁻¹ raised to that, which understates the entropy of what is loosely bound.", "°C": [200, 300, 400], "forward": {"rev-vdW-DF2_zero_point_change_to_the_top_eV": -0.1, "rev-vdW-DF2_prefactor_over_the_top_at_300_°C_per_s": "4.1e+11", "log10_rate_constant_per_s": {"rev-vdW-DF2": [9.4, 9.8, 10.1], "r²SCAN+rVV10": [10.3, 10.5, 10.7], "optB88-vdW": [8.5, 9.0, 9.4], "RPBE": [7.1, 7.9, 8.4], "range": [3.2, 2.6, 2.3], "range_without_RPBE": [1.8, 1.5, 1.3]}}, "backward": {"rev-vdW-DF2_zero_point_change_to_the_top_eV": 0.0, "rev-vdW-DF2_prefactor_over_the_top_at_300_°C_per_s": "1.0e+13", "log10_rate_constant_per_s": {"rev-vdW-DF2": [5.0, 6.5, 7.5], "r²SCAN+rVV10": [4.3, 5.8, 6.9], "optB88-vdW": [4.9, 6.4, 7.4], "RPBE": [5.9, 7.2, 8.1], "range": [1.6, 1.4, 1.2], "range_without_RPBE": [0.7, 0.7, 0.6]}}, "from_the_gas": {"about": "Of an ideal gas that is trapped at every collision, and then either leaves or takes this step, on 15 sites a nm².", "collisions_per_site_and_s_at_10_Pa": [15000.0, 13000.0, 12000.0], "log10_chance_per_collision": {"rev-vdW-DF2": [-1.7, -1.7, -1.7], "r²SCAN+rVV10": [-0.2, -0.4, -0.6], "optB88-vdW": [-2.1, -2.1, -2.1], "RPBE": [-9.5, -8.2, -7.2], "range": [9.3, 7.8, 6.6], "range_without_RPBE": [1.9, 1.7, 1.5]}}}, "in_rev-vdW-DF2": {"apart": {"C2H6*": "no bond to the slab", "C2H5*": "C to 1 Ir", "H*": "H to 2 Ir"}, "along_the_path": {"before": {"eV_against_the_top_on_the_structures_mesh": -0.29, "parting_C1–H4_Å": 1.13, "bonded": "no bond to the slab"}, "top": {"eV_against_the_top_on_the_structures_mesh": 0.0, "parting_C1–H4_Å": 1.45, "bonded": "C to 1 Ir; H to 1 Ir"}, "after": {"eV_against_the_top_on_the_structures_mesh": -0.66, "parting_C1–H4_Å": 2.69, "bonded": "C to 2 Ir; H to 1 Ir; H to 2 Ir"}}, "at_the_top": {"bonds_to_the_slab_Å": {"C1–Ir(s)": [2.32], "H4–Ir(s)": [1.72]}, "own_bonds_Å": {"C1–H2": 1.1, "C1–H3": 1.1, "C1–C5": 1.51, "C5–H6": 1.1, "C5–H7": 1.1, "C5–H8": 1.1}, "bader_charge_e": 0.07, "bader_charges_e": {"C1": -0.13, "H2": 0.04, "H3": 0.06, "H4": 0.01, "C5": 0.03, "H6": 0.01, "H7": 0.02, "H8": 0.01}, "work_function_eV": {"clean": 5.81, "with_it": 5.24}, "d_band_centre_of_the_bonded_atoms_when_clean_eV": -2.02, "largest_move_of_a_slab_atom_Å": 0.11, "wavenumbers_cm-1": "824i 57 68 122 206 222 378 569 694 913 950 1029 1143 1201 1353 1392 1417 1423 1699 2910 2958 2969 2996 3010", "structure_Å": "C1 0.00 0.00 2.42; H2 -0.87 -0.51 2.86; H3 -0.22 1.08 2.42; H4 -0.03 -1.00 1.38; C5 1.30 -0.34 3.12; H6 1.55 -1.41 3.04; H7 1.22 -0.08 4.19; H8 2.15 0.24 2.71; Ir(s) 0.02 0.15 0.11"}}, "notes": ["In RPBE the reactant lies above the free molecule at this structure, so that method's rates here mean little.", "No barrier was sought between the gas and its adsorbed state."], "run_times": ["a search for a fragment's poses with the learned potential PET-MAD (88 atoms): 274 s on 16 vCPUs (Intel Xeon).", "a search for a step's saddles with the learned potential PET-MAD (88 atoms): 1,649 s on 16 vCPUs (Intel Xeon).", "rev-vdW-DF2 search for a saddle and its ends in our DFT code, with the learned potential PET-MAD choosing the steps (88 atoms): 1,249 s on 16 vCPUs (AMD EPYC).", "rev-vdW-DF2 relaxation of a slab in our DFT code (80 atoms): 58 s on 16 vCPUs (Intel Xeon).", "rev-vdW-DF2 single point on a slab in our DFT code, with a search for lower electronic states, 3 runs (80 to 88 atoms): 29 to 641 s each on 16 vCPUs (AMD EPYC).", "r²SCAN+rVV10 single point on a slab in our DFT code, with a search for lower electronic states, 2 runs (80 to 88 atoms): 193 to 337 s each on 16 vCPUs (AMD EPYC).", "optB88-vdW single point on a slab in our DFT code, with a search for lower electronic states, 2 runs (80 to 88 atoms): 49 to 243 s each on 16 vCPUs (AMD EPYC, Intel Xeon).", "RPBE single point on a slab in our DFT code, with a search for lower electronic states, 2 runs (80 to 88 atoms): 56 to 85 s each on 16 vCPUs (AMD EPYC).", "searches for saddles and their ends with a learned potential, and not DFT (88 atoms): 10 s on one shared H100.", "rev-vdW-DF2 force constants of an adsorbate by finite differences in our DFT code, 2 runs (88 atoms): 725 to 843 s each on 16 vCPUs (Intel Xeon)."]}